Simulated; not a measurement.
{"formula": "La3Mg7Ga4", "space_group": "C2/m", "property": "Bader charges", "method": {"name": "r²SCAN, with Bader's analysis of the density", "program": "our DFT code", "known_error": "In our tests on over 100 crystals, our DFT code's and VASP's mean charges of an element differed by 0.01 e in the median, and by about 0.3 e at most, in perchlorates, where our DFT code's match a calculation with all the electrons."}, "notes": ["Sites are numbered by element in the order of the structure's list, and are given only where an element's atoms differ by 0.05 e or more.", "A Bader charge is not an oxidation state: in a salt it's usually smaller, and in an alloy it also counts how the atoms share the space.", "Our own script averages the atoms' charges, and gives any maximum of the density on a bond between two like atoms of a non-metal or metalloid to those atoms.", "Electrons between the atoms, as in an electride, count as an atom's unless the density has a maximum there."], "structure": {"cell": {"a": 17.273, "b": 4.587, "c": 10.397, "beta": 125.7}, "sites": [["La", "2a", 0, 0, 0], ["La", "4i", 0.3015, 0, 0.2913], ["Mg", "2c", 0, 0, 0.5], ["Mg", "4i", 0.1637, 0, 0.4277], ["Mg", "4i", 0.3258, 0, 0.9822], ["Mg", "4i", 0.493, 0, 0.7016], ["Ga", "4i", 0.1248, 0, 0.8408], ["Ga", "4i", 0.347, 0, 0.7383]], "relaxed_in": "r²SCAN", "starting_structure": "a calculated one from the Alexandria database"}, "values": {"mean_charges_e": {"La": 1.24, "Mg": 1.07, "Ga": -2.8}, "charges_of_unlike_sites_e": {"La1": 1.41, "La2": 1.15, "Mg1": 0.73, "Mg2": 1.0, "Mg3": 1.36, "Mg4": 1.01}, "mean_basin_volumes_Å3": {"La": 26.5, "Mg": 11.7, "Ga": 43.3}}, "ground_state": {"method": "r²SCAN", "program": "our DFT code", "energy_above_hull_meV_per_atom": 19, "magnetic_order": "none"}, "run_times": {"this_property": ["Our DFT code, r²SCAN single point with Bader charges (14 atoms, 288 k-points): 22 s on 16 vCPUs (AMD EPYC)."]}}